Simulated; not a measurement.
{"formula": "CuFe(NO)(CN)5", "space_group": "I4mm", "property": "Bader charges", "method": {"name": "r²SCAN, with Bader's analysis of the density", "program": "our DFT code", "known_error": "In our tests on over 100 crystals, our DFT code's and VASP's mean charges of an element differed by 0.01 e in the median, and by about 0.3 e at most, in perchlorates, where our DFT code's match a calculation with all the electrons."}, "notes": ["Sites are numbered by element in the order of the structure's list, and are given only where an element's atoms differ by 0.05 e or more.", "A Bader charge is not an oxidation state: in a salt it's usually smaller, and in an alloy it also counts how the atoms share the space.", "Our own script averages the atoms' charges, and gives any maximum of the density on a bond between two like atoms of a non-metal or metalloid to those atoms.", "The remaining notes are on the crystal's structure and ground state.", "r²SCAN can choose the wrong magnetic order, or give one to a crystal that really has none."], "caution": "The crystal's structure or ground state is in some doubt; see the notes after the results.", "values": {"mean_charges_e": {"Cu": 1.31, "Fe": 1.22, "C": 0.9, "O": -0.33, "N": -1.12}, "charges_of_unlike_sites_e": {"N1": -1.4, "N2": 0.33, "N3": -1.41}, "mean_basin_volumes_Å3": {"Cu": 9.7, "Fe": 7.5, "C": 10.8, "O": 15.7, "N": 18.5}}, "structure": {"cell": {"a": 7.081, "c": 10.929}, "sites": [["Cu", "2a", 0, 0, 0], ["Fe", "2a", 0, 0, 0.481], ["C", "2a", 0, 0, 0.3044], ["C", "8c", 0.1908, 0.1908, 0.4711], ["O", "2a", 0, 0, 0.7342], ["N", "2a", 0, 0, 0.1986], ["N", "2a", 0, 0, 0.6311], ["N", "8c", 0.194, 0.194, 0.9748]], "relaxed_in": "r²SCAN", "starting_structure": "a calculated one from the Materials Project"}, "ground_state": {"method": "r²SCAN", "program": "our DFT code", "energy_above_hull_meV_per_atom": 553, "magnetic_order": "antiferromagnetic"}, "notes_on_the_results": {"notes": ["The basins leave out 28% of the cell, where the density is under 0.001 electrons per bohr³.", "The remaining notes are on the crystal's structure and ground state.", "The spins lie 7.1 Å or more apart and hardly couple, so they would be paramagnetic at all but the lowest temperatures.", "Without a U, the gap in r²SCAN of a compound with moments on an open d shell can be several times too narrow."]}, "run_times": {"this_property": ["Our DFT code, r²SCAN single point with Bader charges (28 atoms, 108 k-points, spin-polarised): 87 s on 16 vCPUs (Intel Xeon)."]}}